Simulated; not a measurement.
{"formula": "AgAuZn2", "space_group": "Fm-3m", "property": "plasma frequency and Fermi velocity", "method": {"name": "r²SCAN", "program": "The DFT code and BoltzTraP2 26.3.1", "known_error": "In our tests on 28 metals, its plasma frequencies missed the measured ones by 13% in the median and were mostly too high, most of all in the magnets Fe and FeSn, at 1.7 and 2.6 times the measured."}, "notes": ["BoltzTraP2 interpolated the bands from 120 irreducible k-points. The sums over the Fermi surface are at 300 K, without spin–orbit coupling. The plasma frequency is Drude's, unscreened. All electrons are taken to have one mean free path λ, which isn't calculated. Correlations that make electrons heavier are left out."], "caution": "The crystal's structure or ground state is in some doubt; see the notes after the results.", "values": {"plasma_frequency_eV": 9.28, "rms_fermi_velocity_1e5_m_per_s": 14.9, "resistivity_times_mean_free_path_1e-16_ohm_m2": 8.54}, "structure": {"cell": {"a": 6.283}, "sites": [["Ag", "4a", 0, 0, 0], ["Au", "4b", 0.5, 0.5, 0.5], ["Zn", "8c", 0.25, 0.25, 0.25]], "relaxed_in": "r²SCAN", "starting_structure": "a calculated one from the Open Quantum Materials Database"}, "ground_state": {"method": "r²SCAN", "program": "dft", "energy_above_hull_meV_per_atom": 0, "magnetic_order": "none"}, "notes_on_the_results": {"notes": ["On their own k-mesh, these sums have 0.23 states per eV and atom at the Fermi level.", "The remaining notes are on the crystal's structure and ground state.", "The crystal's relaxation began in space group Pmmn with 8 atoms in the primitive cell, and ended within 0.03 Å of the higher symmetry of space group Fm-3m.", "Learned potentials relaxed some other structures of this formula and put them higher, and DFT didn't calculate them, so one may still be lower."]}, "run_times": {"this_property": ["r²SCAN single point with band energies, 3 runs (4 atoms, 9×9×9 k-mesh): from 5 s (bands at 56 k-points) to 12 s (bands at 320 k-points) on 4 vCPUs (AMD EPYC), summing to 24 s.", "BoltzTraP2, band interpolation and Boltzmann transport, 2 runs (4 atoms, 3 bands): 6 s (120 irreducible k-points) and 7 s (56 irreducible k-points) on 4 vCPUs (AMD EPYC).", "Together these used 2.5 vCPU-minutes."]}}